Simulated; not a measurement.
{"material": "ScAl₃ on AlGaAs₂(110)", "family": "metallic compounds on III–V and II–VI semiconductors", "design": {"semiconductor": "AlGaAs2", "face": "(110)", "contact": "ScAl3"}, "name": "ScAl₃ on AlGaAs₂(110)", "semiconductor": "AlGaAs2", "semiconductor_face": "(110)", "contact": "ScAl3", "contact_structure": "Cu₃Au type", "contact_space_group": "Pm-3m", "spin": "none, so any magnetic order is left out", "terminating_element": null, "segregated_element": null, "method": "Periodic cells of alternating semiconductor and contact, each with two interfaces and its own orientation of the contact, which takes the strain. The learned potential PET-MAD chose each cell's endings and arrangement. Our DFT code then relaxed all but the semiconductor's middle in r²SCAN (PAW, 480 eV). A barrier joins r²SCAN's Fermi level to the bulk's HSE06 band edges through the electrostatic potential in that middle, with spin–orbit coupling in the valence edge. It and the interface energy are means of the cell's two interfaces. The interface energy is against the bulk semiconductor and the strained contact, whose strain energy is the learned potential's, at the chemical potentials given, which are in the middle of any range that is left free, and against the pure element for any added atoms. That with no reservoir has each cell at the potentials that favour it least, of those that the two crystals allow with the difference between the two mixed elements held as given. A relaxation has settled once its forces are under 0.12 eV/Å and the next step promises under 0.03 eV, or once they are under 0.35 eV/Å and two steps have gained under 0.03 eV.", "check_against_measurements": {"summary": "This method failed its comparison with measurements on such contacts. Against 47 published barriers of cleanly laid contacts on III–V crystals, nearly all pure metals and two on an antimony-covered face, it was 0.30 eV off (root mean square), and 0.19 eV too low on average. The difference between two contacts on one crystal was 0.22 eV off, which is worse than the 0.17 eV of predicting none, though the difference between two semiconductors under one metal did beat that. These compounds, the ordered alloys and interface energies are unchecked. So these values are this method's, and aren't known to be a real contact's.", "properties": {}}, "notes": ["arsenic's chemical potential is against its layers as r²SCAN relaxed them, which lie much further apart than in grey arsenic", "every interface is clean and at 0 K; the search lets the outer 3 to 4 Å of each crystal mix, which for a reactive metal can take up most or all of the contact, as that may be only 11 Å thick", "the search is short and can miss the lowest arrangement, and the barriers have no image lowering or band bending", "the k-mesh is shifted to leave out the zone's centre, so states at a band's very edge aren't sampled; a negative barrier means that the Fermi level lies in the band, and its size is rough", "VASP supplied the band edges' small steps from the k-mesh to the true extrema, and the spin–orbit shift", "the two mixed elements' chemical potentials differ as the energies of formation of AlAs and GaAs do, or as nearly as the contact allows", "AlGaAs₂ is an ordered crystal, which stands for the alloy with equal parts", "a parent compound's calculated gap is 0.2 to 0.4 eV too narrow, so this crystal's is probably narrower than the real alloy's"], "caution": "Some of these results are doubtful; see the notes after them.", "electron_barrier_eV": 0.74, "hole_barrier_eV": 1.0, "hse06_band_gap_eV": 1.74, "interface_energy_J_per_m2": -0.35, "interface_energy_with_no_reservoir_J_per_m2": 0.19, "values_are": "means over the cells", "cells_without_a_result": 0, "barrier_standard_error_eV": 0.35, "barrier_standard_error_is": "from the difference between a cell's two interfaces", "chemical_potentials_against_the_elements_eV": {"Al": -0.5, "Ga": -0.15, "As": -0.74, "Sc": -0.46}, "cells": [{"contact_face": "(110)", "contact_strains_percent": [-1.7, -1.9], "area_angstrom2": 45.5, "formula": "Al36As28Ga14Sc14", "electron_barrier_eV": 0.74, "hole_barrier_eV": 1.0, "interface_energy_J_per_m2": -0.35, "rough_electron_barriers_at_the_semiconductors_upper_and_lower_faces_from_the_field_in_its_middle_eV": [0.39, 1.09], "k_mesh": [4, 4, 1], "largest_force_eV_per_angstrom": 0.084, "relaxation_settled": true, "thickest_mixed_layer_angstrom": 2.1, "contact_atoms": 38, "contact_atoms_over_3.6_angstrom_from_the_semiconductors": 20, "structure_from_the_learned_potential": {"lattice_angstrom": [[4.015, 5.667, 0.0], [-4.015, 5.667, 0.0], [-2.04, -1.35, 41.864]], "species": ["Sc", "Sc", "Al", "Al", "Al", "Al", "Al", "Al", "Ga", "Ga", "Sc", "Sc", "Sc", "Sc", "As", "As", "As", "As", "Al", "Al", "Ga", "Ga", "As", "As", "Al", "Al", "As", "As", "Ga", "As", "Ga", "As", "Al", "Al", "As", "As", "Ga", "As", "Ga", "As", "Al", "Al", "As", "As", "Ga", "As", "Ga", "As", "Al", "Al", "As", "As", "Ga", "As", "Ga", "As", "As", "As", "Al", "Al", "Ga", "Ga", "As", "As", "Sc", "Sc", "As", "As", "Al", "Al", "Sc", "Sc", "Al", "Al", "Al", "Al", "Sc", "Sc", "Al", "Al", "Al", "Al", "Al", "Al", "Sc", "Sc", "Al", "Al", "Al", "Al", "Al", "Al"], "cartesian_positions_angstrom": [[-0.006, 10.323, -19.192], [-0.005, 4.656, -19.192], [-0.003, 1.823, -19.07], [-0.008, 7.489, -19.07], [2.005, 3.247, -17.582], [-2.011, 6.07, -17.587], [2.004, 6.071, -17.588], [-2.01, 3.246, -17.585], [-0.001, 4.653, -16.37], [-0.0, 10.32, -16.37], [-0.0, 1.823, -15.892], [-0.0, 7.49, -15.892], [-2.009, 4.66, -14.327], [2.005, 4.659, -14.328], [-2.011, 7.409, -14.12], [2.004, 7.409, -14.12], [0.004, 4.334, -12.186], [0.004, 10.0, -12.186], [-2.002, 8.47, -11.946], [2.013, 8.469, -11.946], [0.004, 11.314, -10.108], [0.004, 5.648, -10.108], [2.012, 7.063, -9.98], [-2.003, 7.063, -9.98], [2.008, 8.518, -8.006], [-2.007, 8.518, -8.006], [0.001, 9.922, -8.053], [0.001, 4.255, -8.054], [4.015, 5.667, -6.022], [-2.007, 7.089, -6.022], [0.0, 5.667, -6.022], [2.007, 7.089, -6.022], [2.007, 2.833, -4.015], [2.007, 8.5, -4.015], [0.0, 9.911, -4.015], [0.0, 4.245, -4.015], [4.015, 5.667, -2.007], [-2.007, 7.089, -2.007], [0.0, 5.667, -2.007], [2.007, 7.089, -2.007], [-2.007, 8.5, 0.0], [2.007, 8.5, 0.0], [0.0, 9.911, 0.0], [0.0, 4.245, 0.0], [4.015, 5.667, 2.007], [-2.007, 7.089, 2.007], [0.0, 5.667, 2.007], [2.007, 7.089, 2.007], [-2.007, 8.5, 4.015], [2.007, 8.5, 4.015], [0.0, 9.911, 4.015], [0.0, 4.245, 4.015], [4.015, 5.667, 6.022], [-2.007, 7.089, 6.022], [0.0, 5.667, 6.022], [2.007, 7.089, 6.022], [0.023, 9.855, 8.018], [-0.037, 4.317, 8.125], [-2.072, 8.529, 7.962], [2.055, 8.422, 8.08], [0.08, 11.417, 9.87], [-0.14, 5.815, 10.174], [-2.064, 7.29, 10.094], [1.995, 7.17, 10.213], [2.05, 4.22, 10.954], [-0.088, 1.88, 12.111], [-0.1, 4.635, 12.443], [0.076, 10.458, 12.472], [1.886, 8.818, 13.9], [2.031, 3.153, 13.937], [-1.975, 6.019, 13.953], [1.899, 6.011, 13.956], [-0.044, 1.844, 15.319], [-0.038, 7.498, 15.445], [-0.044, 10.359, 15.466], [-0.035, 4.669, 15.5], [-2.046, 3.316, 16.898], [1.964, 3.313, 16.891], [1.99, 6.151, 16.882], [-2.074, 6.149, 16.883], [-0.04, 10.394, 18.356], [-0.038, 4.725, 18.356], [-0.04, 7.548, 18.343], [-0.038, 1.88, 18.351], [-2.045, 6.141, 19.836], [1.966, 6.143, 19.835], [1.969, 3.307, 19.805], [-2.049, 3.307, 19.806], [-0.038, 7.543, 21.309], [-0.037, 1.878, 21.298], [-0.038, 4.736, 21.31], [-0.038, 10.402, 21.305]]}, "structure_relaxed_in_r2scan": {"lattice_angstrom": [[4.015, 5.667, 0.0], [-4.015, 5.667, 0.0], [-2.05, -1.354, 41.843]], "species": ["Sc", "Sc", "Al", "Al", "Al", "Al", "Al", "Al", "Ga", "Ga", "Sc", "Sc", "Sc", "Sc", "As", "As", "As", "As", "Al", "Al", "Ga", "Ga", "As", "As", "Al", "Al", "As", "As", "Ga", "As", "Ga", "As", "Al", "Al", "As", "As", "Ga", "As", "Ga", "As", "Al", "Al", "As", "As", "Ga", "As", "Ga", "As", "Al", "Al", "As", "As", "Ga", "As", "Ga", "As", "As", "As", "Al", "Al", "Ga", "Ga", "As", "As", "Sc", "Sc", "As", "As", "Al", "Al", "Sc", "Sc", "Al", "Al", "Al", "Al", "Sc", "Sc", "Al", "Al", "Al", "Al", "Al", "Al", "Sc", "Sc", "Al", "Al", "Al", "Al", "Al", "Al"], "cartesian_positions_angstrom": [[-0.004, 10.33, -19.175], [0.001, 4.664, -19.17], [-0.003, 1.828, -19.06], [-0.004, 7.493, -19.057], [2.004, 3.259, -17.594], [-2.008, 6.068, -17.599], [2.003, 6.061, -17.589], [-2.011, 3.262, -17.594], [-0.007, 4.652, -16.354], [-0.006, 10.323, -16.362], [-0.008, 1.829, -15.912], [-0.002, 7.495, -15.91], [-2.009, 4.663, -14.302], [2.004, 4.667, -14.307], [-2.01, 7.406, -14.104], [2.004, 7.402, -14.098], [-0.005, 4.328, -12.169], [-0.004, 9.993, -12.17], [-2.013, 8.464, -11.939], [2.003, 8.463, -11.936], [-0.002, 11.32, -10.108], [-0.003, 5.654, -10.108], [2.005, 7.065, -9.966], [-2.01, 7.066, -9.968], [2.006, 8.52, -8.012], [-2.009, 8.52, -8.012], [-0.001, 9.93, -8.045], [-0.001, 4.263, -8.044], [4.015, 5.667, -6.022], [-2.007, 7.089, -6.022], [0.0, 5.667, -6.022], [2.007, 7.089, -6.022], [2.007, 2.833, -4.015], [2.007, 8.5, -4.015], [0.0, 9.911, -4.015], [0.0, 4.245, -4.015], [4.015, 5.667, -2.007], [-2.007, 7.089, -2.007], [0.0, 5.667, -2.007], [2.007, 7.089, -2.007], [-2.007, 8.5, 0.0], [2.007, 8.5, 0.0], [0.0, 9.911, 0.0], [0.0, 4.245, 0.0], [4.015, 5.667, 2.007], [-2.007, 7.089, 2.007], [0.0, 5.667, 2.007], [2.007, 7.089, 2.007], [-2.007, 8.5, 4.015], [2.007, 8.5, 4.015], [0.0, 9.911, 4.015], [0.0, 4.245, 4.015], [4.015, 5.667, 6.022], [-2.007, 7.089, 6.022], [0.0, 5.667, 6.022], [2.007, 7.089, 6.022], [0.025, 9.866, 8.0], [-0.03, 4.321, 8.103], [-2.06, 8.534, 7.967], [2.057, 8.436, 8.082], [0.062, 11.418, 9.876], [-0.085, 5.837, 10.156], [-2.058, 7.296, 10.066], [2.007, 7.225, 10.202], [2.086, 4.176, 11.065], [-0.1, 1.91, 12.107], [-0.095, 4.692, 12.467], [0.106, 10.526, 12.516], [1.889, 8.793, 13.966], [2.034, 3.122, 13.987], [-1.966, 6.004, 13.984], [1.891, 5.99, 13.983], [-0.052, 1.844, 15.351], [-0.035, 7.498, 15.466], [-0.039, 10.346, 15.475], [-0.043, 4.642, 15.521], [-2.054, 3.293, 16.926], [1.971, 3.289, 16.908], [1.982, 6.123, 16.884], [-2.066, 6.121, 16.888], [-0.042, 10.381, 18.368], [-0.041, 4.711, 18.362], [-0.047, 7.525, 18.352], [-0.039, 1.859, 18.34], [-2.053, 6.132, 19.81], [1.964, 6.138, 19.81], [1.967, 3.304, 19.823], [-2.054, 3.303, 19.829], [-0.044, 7.525, 21.312], [-0.046, 1.859, 21.317], [-0.043, 4.749, 21.315], [-0.042, 10.42, 21.317]]}}], "notes_on_the_results": {"notes": ["in its cell the two crystals have mixed, so the interface isn't abrupt: the barrier there is that of the mixed layer found, and not of the contact's own crystal and face, and the interface energy includes the heat of that reaction, as far as this thin cell and short search let it go", "the search could add or remove atoms at the chemical potentials given, as if from a reservoir, and the interface energy includes what that gained; had the two crystals been their only source, with pure elements left over or the alloy's proportions shifted, the same cells would give 0.19 J/m², or less if those elements reacted in turn"]}, "run_times": ["structure search with the learned potential PET-MAD, 3 runs (92 to 148 atoms): 400 to 762 s each on 16 vCPUs (AMD EPYC).", "r²SCAN relaxation in our DFT code (92 atoms): 54 s on 16 vCPUs (AMD EPYC).", "r²SCAN single point in our DFT code (92 atoms): 196 s on 16 vCPUs (AMD EPYC)."]}